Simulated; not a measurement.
{"formula": "CsSb2", "space_group": "C2/m", "property": "electric field gradients and quadrupole couplings", "method": {"name": "r²SCAN+rVV10", "program": "dft", "known_error": "In our tests on 74 crystals, 83 quadrupole couplings of various elements lay typically 10% from the measured ones, and within 25% four times in five, though small ones can be far off."}, "notes": ["The gradients are for atoms at rest. Vzz is the tensor's principal value of largest size. A coupling is the size of eQVzz/h, for the isotope's tabulated quadrupole moment Q (Stone, IAEA, INDC(NDS)-0833, 2021). A site's number counts its element's sites in the structure's order.", "Spin–orbit coupling is left out, which can move the gradients at and beside Sb. In our tests it moved some heavy elements' by next to nothing, and Bi's in Bi₂Se₃ by over half.", "The remaining notes are on the crystal's structure and ground state.", "Without spin–orbit coupling, a narrow gap in r²SCAN+rVV10 of a compound of Sb, Te, Hg or Tl can be too wide as well as too narrow."], "caution": "Some of these results are doubtful; see the notes after them.", "structure": {"cell": {"a": 14.588, "b": 4.182, "c": 8.795, "beta": 105.86}, "sites": [["Cs", "4i", 0.1655, 0, 0.2022], ["Sb", "4i", 0.0924, 0, 0.61], ["Sb", "4i", 0.4352, 0, 0.1895]], "relaxed_in": "r²SCAN+rVV10", "starting_structure": "a calculated one from the Alexandria database"}, "values": {"sites": {"Cs": {"Vzz_1e21_V_per_m2": -7.19, "asymmetry": 0.82, "isotope": "133Cs", "quadrupole_coupling_size_MHz": 0.596, "highest_NQR_line_MHz": 0.119}, "Sb1": {"Vzz_1e21_V_per_m2": -17.3, "asymmetry": 0.07, "Vzz_axis": "at 60° to its shortest bond (to Sb)", "isotope": "121Sb", "quadrupole_coupling_size_MHz": 227, "highest_NQR_line_MHz": 68.1}, "Sb2": {"Vzz_1e21_V_per_m2": -48.2, "asymmetry": 0.32, "Vzz_axis": "at 89° to its shortest bond (to Sb)", "isotope": "121Sb", "quadrupole_coupling_size_MHz": 633, "highest_NQR_line_MHz": 186}}}, "ground_state": {"method": "r²SCAN+rVV10", "program": "dft", "energy_above_hull_meV_per_atom": 0, "magnetic_order": "none"}, "notes_on_the_results": {"notes": ["By Löwdin's projections, Sb1's p orbital along the axis of Vzz holds 1.23 electrons, and the two across it 0.99 each on average; Sb2's p orbital along the axis of Vzz holds 1.54 electrons, and the two across it 0.98 each on average. These counts move charge from anions to cations, so they compare only between sites with like neighbours, and to about 0.03 electron. In our tests such counts followed large changes of a gradient, but not always those of about 10%.", "Where the asymmetry is near 1, Vzz's sign and axis say little."]}, "run_times": {"this_property": ["r²SCAN+rVV10 single point with electric field gradients (6 atoms, 144 k-points): 34 s on 4 vCPUs (Intel Xeon).", "r²SCAN+rVV10 single point (6 atoms, 144 k-points): 49 s on 4 vCPUs (Intel Xeon).", "Together these used 5.5 vCPU-minutes."]}}